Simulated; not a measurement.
{"formula": "Co6RhIr", "space_group": "P-6m2", "property": "optical response and colour of a metal", "method": {"name": "r²SCAN", "program": "dft", "known_error": "In our tests on 21 metals, its reflectance near 633 nm missed the measured one by 4 percentage points in the median, but by 19 to 28 in copper, TiN and AuAl₂, and in an earlier test by 38 in VN."}, "notes": ["The spectrum is that of independent particles, without local fields or spin–orbit coupling. The free electrons' damping isn't calculated, but taken as 0.1 eV. The transitions between bands are smeared by 0.1 eV, and their lifetimes, which would smooth peaks and dips, are left out.", "A reflectance is a flat surface's at normal incidence, and the colour is that of its mirror reflection in daylight. They and ε are means over polarisations. The film is free-standing and has that mean ε, and the sunlight is AM1.5G. The sphere is far smaller than the wavelength, and a value for a range is a mean over photon energy.", "These are the figures of the magnetic order that is given, and can change much with that order. The plasma energy and colour can be far off if the moments are false.", "The lowest plasmon is taken as the first energy at which ε₁ rises through zero with an ε₂ under 2, or under 5 if that zero is sharp.", "The remaining notes are on the crystal's structure and ground state.", "r²SCAN puts the magnetic metals Cr, Fe and Co too low in energy beside many of their compounds, so one that has been made can seem unstable, most of all where that element is among its competing phases.", "The magnetic orders were compared without spin–orbit coupling, which is strong on Rh and Ir, and can change which is lowest.", "r²SCAN can give a metal moments that are too large, or that the real one lacks, and can choose the wrong order."], "structure": {"cell": {"a": 5.136, "c": 4.103}, "sites": [["Co", "3j", 0.5052, 0.4948, 0], ["Co", "3k", 0.8286, 0.1714, 0.5], ["Rh", "1a", 0, 0, 0], ["Ir", "1d", "1/3", "2/3", 0.5]], "relaxed_in": "r²SCAN", "starting_structure": "a calculated one from the Alexandria database"}, "values": {"unscreened_plasma_energy_of_free_electrons_eV": 5.27, "least_unscreened_plasma_energy_over_polarisations_eV": 5.16, "polarisation_of_plasmon_and_onset": "none, as they are those of the mean ε", "lowest_plasmon_eV": null, "interband_onset_eV": null, "reflectance_percent": {"450 nm": 69, "550 nm": 68, "633 nm": 66, "650 nm": 66}, "permittivity_at_633_nm": {"ε1": -5.6, "ε2": 38}, "interband_ε2": {"0.5 eV": 51, "0.75 eV": 35, "1 eV": 30, "1.25 eV": 40, "1.5 eV": 49, "2 eV": 37, "3 eV": 17, "5 eV": 6.1}, "plasmonic_quality_−ε1/ε2_at_633_nm": 0.15, "colour_CIELAB": {"L*": 86, "a*": -1, "b*": -1, "C*": 2}, "sunlight_absorbed_by_an_opaque_piece_percent": 33, "daylight_through_a_10_nm_film_percent": 10, "width_of_hyperbolic_range_eV": 0.0, "absorption_of_a_small_sphere_in_water_um2_per_um3": {"400 to 700 nm": 8.8, "700 to 1350 nm": 3.2}, "mean_interband_ε2_from_800_to_2500_nm": 39}, "ground_state": {"method": "r²SCAN", "program": "dft", "energy_above_hull_meV_per_atom": 14, "magnetic_order": "ferromagnetic"}, "notes_on_the_results": {"notes": ["The free electrons' plasma energy is 5.27 eV (5.2 across c and 5.5 along c). The mean ε₁ first rises through zero at 1.01 eV, but with an ε₂ of 33 that is too damped to count as a plasmon. The mean ε has no plasmon up to 24 eV.", "Up to 8 eV, the mean ε₂ of the transitions between bands has a local peak of 50 at 1.5 eV. It is already over 1 at 0.3 eV, the lowest energy that is looked at, so no onset is given.", "The absorption of a small sphere of it in water has no strong, clear peak between 0.5 and 5 eV, but rises to 82 μm² per μm³ by 5 eV. The sphere's plasmon needs ε₁ near −3.5 and a small ε₂.", "From 0.95 eV to 1.17 eV, ε₁ is negative for one polarisation and positive for another, and that is the widest of several such stretches. But to count as hyperbolic it has to be larger in size than ε₂ in both, and no such range is 0.05 eV wide. Within that stretch it comes nearest at 1.04 eV, where ε is 8.6 + 31i across c and −10 + 36i along c."]}, "run_times": {"this_property": ["r²SCAN single point with independent-particle optics (8 atoms, 1,200 k-points, 147 bands, k·p interpolation between the k-points, spin-polarised): 5.1 min on 4 vCPUs (AMD EPYC)."]}}